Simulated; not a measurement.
{"subject": "A step of wet etching: the Si–C bond of Si(OH)₃–CH₃, attacked in water by water, with 4 further water molecules", "context": "The cluster is a free molecule that stands for one site of a low-k organosilicate, with no lattice to hold it. The etchant is met in rinses and every aqueous bath. Clusters and etchants are crossed systematically, so this needn't be a workable etch, and one step's rate isn't a film's etch rate.", "cluster_smiles": "O[Si:1](O)(O)[CH3:2]", "etchant_smiles": "[OH2:3]", "numbered_atoms": "1 is the centre, 2 leaves it, and 3 or an atom like it attacks. Protons on N, O, S and halogens are free to move, so the names are of the starting forms.", "total_charge": 0, "method": {"search": "A learned potential (OrbMol-v2), with a correction for the solvent that we fitted to DFT, searched at random for the complexes, intermediates and saddles, with protons passing directly or by way of the other molecules. It kept only paths on which the named etchant breaks the named bond, though a water may bind the centre too, and which leave the cluster's other bonds whole. So an attack by another of the molecules, on another bond or on a capping group may be faster. Most of that search ran on a quicker network that we taught to copy the potential, which then refined the lowest. All structures are closed shells, so no path by way of radicals, or of the solid's own electrons and holes, was searched.", "structures_and_vibrations": "B3LYP-D4 in PySCF, in a C-PCM continuum of water with SMD's radii (but at least 2 Å for metals), then converged the lowest candidates, followed each saddle downhill to both its ends by relaxations in short steps, and gave the vibrations, by differences of its forces. Its basis is def2-SVP on H to F, and def2-TZVP on heavier atoms without the main groups' f functions, with diffuse functions on N, chalcogens and halogens. Every structure, vibration and energy here is from DFT or beyond. ", "energies": "Final energies are single points by PySCF, in the def2-TZVPD basis with density fitting, in SMD's continuum of water at 25 °C, with SMD18's radii for Br and I and at least 2 Å for each metal. Elements past Kr have def2's scalar-relativistic core potentials, and there is no other relativity, no spin–orbit coupling and no counterpoise correction. The second continuum is C-PCM, with 1.2 times the van der Waals radii (1.32 Å for H, and at least 2.4 Å for metals) and no surface tensions. The values in a vacuum are on the same structures. There most ions with two or more negative charges don't bind their last electrons, which only the basis holds in. CCSD(T) is a composite estimate of its basis limit in a vacuum, with ωB97M-V's solvation energy added: Hartree–Fock in quadruple zeta, MP2's correlation extrapolated from triple and quadruple zeta (both by PySCF), and Psi4's DLPNO-CCSD(T) less its local MP2 in triple zeta, with its normal cut-offs, but for a tight one on pairs and looser ones on triples. The bases are jun-cc-pV(n+d)Z for H, B to F and Al to Cl, cc-pwCVnZ for the d block, and aug-cc-pwCVnZ less its highest diffuse shell for the heavier p block, with core potentials from Cu on. The d block's outer cores and the heavier p block's d shells are correlated, and other cores are frozen. On 14 small reactions of ours, the local approximation was 0.014 eV (0.6% of their mean size) from canonical CCSD(T) on average, and at most 0.04 eV (3%), and bound every complex a little too weakly.", "charges_and_bond_orders": "Charges, Wiberg's bond orders (both in intrinsic atomic orbitals) and frontier levels are ωB97M-V's in SMD. Atoms are numbered by their lines in that point's own structure, and angles are in degrees.", "free_energies": "A free energy adds to each method's energy the zero-point and thermal terms of a rigid rotor and harmonic oscillator, with Grimme's free-rotor entropy for soft modes, at 1 mol/L. Each state is the lowest arrangement that was found for it, with no symmetry number or entropy of conformers, so values are for one bond. Changes of conformer and of hydrogen bonds, the moves of protons away from an intermediate's centre or within the reactants' and products' complexes, and a metal's uptake of water are all taken to be fast.", "barriers_and_rates": "The barrier is the largest rise in free energy along the path, from the separate reactants, their complex, or any intermediate that is reached before that rise's top. B3LYP-D4, with estimated thermal terms, judges which minima off the path are so reached. But where such a minimum seemed deep enough to raise the barrier, and its way in lay within about 30 kJ/mol of that top, ωB97M-V at 25 °C settles it for all methods. Every method's barrier is along the path that is lowest by ωB97M-V, which needn't be its own lowest. Rates are Eyring's, with no tunnelling or recrossing. The continuum is that of pure water at 25 °C at every temperature, which is a rough stand-in for a hot or concentrated bath, and its own entropy is counted in the energy. Bringing molecules together costs a gas's entropy here, so a barrier from the separate reactants probably grows too fast with temperature, by roughly 15 kJ/mol in 100 K, and these rates give no reliable activation energy."}, "known_errors": "These calculations missed their check against measurements, in every method. On 31 measured rates of molecules in water, ωB97M-V's barriers are 13 kJ/mol (17%) off on average, which is over a hundredfold in rate. It orders 49 of 53 clearly different pairs of molecules' rates rightly, but its differences are about as far off as the measured ones are large. Against 19 etch rates of Si, Ge and their compounds, each taken as one site's barrier, it's 27 kJ/mol (30%) off, and orders only 16 of 21 clear pairs rightly, so it doesn't predict selectivities. Its 22 activation energies are 30 kJ/mol (51%) too low on average. No molecule tested an oxidation, fluoride's attack on Si, or any bond of Si or Ge but Si–O, and nothing tested HfO₂, ZrO₂, a low-k film or any III–V compound but AlN. In our own tests, three new searches in place of the one, with an earlier and less thorough way of following them up, moved 102 barriers by 4 kJ/mol (6%) on average, 13 of them by over 10, and by at most 26. Converging and vibrating the structures again in a triple-zeta basis on every atom moved 21 smaller cases' barriers by 1.2 kJ/mol (1.4%) on average, and by at most 4. The forces leave out the grid's response. Adding it, on a finer grid, moved 34 structures' free energies by 0.3 kJ/mol on average (0.4% of a typical barrier), and by at most 3.", "separate_reactants": {"about": "The zero of every level is the cluster alone at 1 mol/L, and the etchant together with its waters at 11.1 mol/L, which is pure water's 55.3 shared among such clusters, each in the continuum.", "cluster": {"centre": "Si2", "centre's_charge": 1.86, "centre's_neighbours": [{"atoms": "Si2–C1", "group": "CH₃, which leaves", "length_ang": 1.842, "bond_order": 0.79, "charge": -0.95}, {"atoms": "Si2–O3", "group": "OH", "length_ang": 1.65, "bond_order": 0.74, "charge": -0.92, "hydrogen_bonds_accepted": 0, "angle_from_the_leaving_atom": 114}, {"atoms": "Si2–O4", "group": "OH", "length_ang": 1.65, "bond_order": 0.74, "charge": -0.92, "hydrogen_bonds_accepted": 0, "angle_from_the_leaving_atom": 114}, {"atoms": "Si2–O5", "group": "OH", "length_ang": 1.651, "bond_order": 0.75, "charge": -0.92, "hydrogen_bonds_accepted": 0, "angle_from_the_leaving_atom": 106}], "highest_filled_eV": -11.13, "lowest_empty_eV": 0.699}, "etchant_with_its_waters": {"molecules": "5 H₂O", "highest_filled_eV": -11.423, "imaginary_modes_counted_as_real_per_cm": ["6i"]}}, "mechanism": "direct: no adduct of the new group was found to lie on the path", "lowest_path_found": [{"point": "the reactants' complex", "molecules": "SiCH₆O₃ + 5 H₂O", "free_energy_at_25_C_kJ_per_mol": {"ωB97M-V": 14.1, "PBE0-D3(BJ)": 10.2, "r²SCAN-D4": 7.2, "LC-ωPBE-D3(BJ)": 17.1, "CCSD(T)": 16.9, "ωB97M-V in C-PCM": 13.6}, "energy_without_thermal_terms_by_ωB97M-V_kJ_per_mol": -47.0, "centre": "Si2", "centre's_charge": 1.83, "centre's_neighbours": [{"atoms": "Si2–C5", "group": "CH₃, which leaves", "length_ang": 1.844, "bond_order": 0.81, "charge": -0.94}, {"atoms": "Si2–O1", "group": "OH", "length_ang": 1.649, "bond_order": 0.76, "charge": -0.94, "hydrogen_bonds_accepted": 0, "angle_from_the_leaving_atom": 109}, {"atoms": "Si2–O3", "group": "OH", "length_ang": 1.644, "bond_order": 0.77, "charge": -0.95, "hydrogen_bonds_accepted": 0, "angle_from_the_leaving_atom": 109}, {"atoms": "Si2–O4", "group": "OH", "length_ang": 1.658, "bond_order": 0.72, "charge": -0.92, "hydrogen_bonds_accepted": 1, "angle_from_the_leaving_atom": 110}]}, {"point": "saddle 1", "what": "Between the two ends of its descents, Si2–O6 forms, Si2–C5 breaks, H12 moves from O3 to C5 and H19 moves from O6 to O7.", "unstable_mode_per_cm": "1123i", "that_mode_mostly_changes": ["C5–H12", "O3–H12"], "free_energy_at_25_C_kJ_per_mol": {"ωB97M-V": 207.3, "PBE0-D3(BJ)": 196.3, "r²SCAN-D4": 183.6, "LC-ωPBE-D3(BJ)": 212.0, "CCSD(T)": 219.0, "ωB97M-V in C-PCM": 213.4}, "energy_without_thermal_terms_by_ωB97M-V_kJ_per_mol": 155.4, "centre": "Si2", "centre's_charge": 1.88, "centre's_neighbours": [{"atoms": "Si2–C5", "group": "CH₃, which leaves", "length_ang": 2.508, "bond_order": 0.24, "charge": -1.0}, {"atoms": "Si2–O1", "group": "OH", "length_ang": 1.659, "bond_order": 0.73, "charge": -0.91, "hydrogen_bonds_accepted": 0, "angle_from_the_leaving_atom": 87}, {"atoms": "Si2–O3", "group": "OH", "length_ang": 1.66, "bond_order": 0.69, "charge": -0.94, "hydrogen_bonds_accepted": 2, "angle_from_the_leaving_atom": 75}, {"atoms": "Si2–O4", "group": "OH", "length_ang": 1.659, "bond_order": 0.73, "charge": -0.91, "hydrogen_bonds_accepted": 0, "angle_from_the_leaving_atom": 86}, {"atoms": "Si2–O6", "group": "OH", "length_ang": 1.705, "bond_order": 0.61, "charge": -0.86, "hydrogen_bonds_accepted": 1, "angle_from_the_leaving_atom": 173}], "other_changing_bonds": [{"atoms": "O3–H12", "length_ang": 1.109, "bond_order": 0.52}, {"atoms": "C5–H12", "length_ang": 1.585, "bond_order": 0.27}, {"atoms": "O6–H19", "length_ang": 1.52, "bond_order": 0.18}, {"atoms": "O7–H19", "length_ang": 1.031, "bond_order": 0.64}]}, {"point": "the products' complex", "molecules": "SiH₄O₄ + CH₄ + 4 H₂O", "free_energy_at_25_C_kJ_per_mol": {"ωB97M-V": -71.9, "PBE0-D3(BJ)": -65.9, "r²SCAN-D4": -79.2, "LC-ωPBE-D3(BJ)": -64.6, "CCSD(T)": -70.8, "ωB97M-V in C-PCM": -71.3}, "energy_without_thermal_terms_by_ωB97M-V_kJ_per_mol": -126.4, "centre": "Si2", "centre's_charge": 1.94, "centre's_neighbours": [{"atoms": "Si2–C5", "group": "CH₄, which leaves", "length_ang": 3.858, "bond_order": 0, "charge": -0.67}, {"atoms": "Si2–O1", "group": "OH", "length_ang": 1.636, "bond_order": 0.75, "charge": -0.94, "hydrogen_bonds_accepted": 0}, {"atoms": "Si2–O3", "group": "OH", "length_ang": 1.634, "bond_order": 0.75, "charge": -0.91, "hydrogen_bonds_accepted": 0}, {"atoms": "Si2–O4", "group": "OH", "length_ang": 1.635, "bond_order": 0.76, "charge": -0.93, "hydrogen_bonds_accepted": 0}, {"atoms": "Si2–O10", "group": "OH", "length_ang": 1.644, "bond_order": 0.73, "charge": -0.92, "hydrogen_bonds_accepted": 1}], "imaginary_modes_counted_as_real_per_cm": ["34i"]}], "barrier": {"at_25_C_kJ_per_mol": {"ωB97M-V": 207.3, "PBE0-D3(BJ)": 196.3, "r²SCAN-D4": 183.6, "LC-ωPBE-D3(BJ)": 212.0, "CCSD(T)": 219.0, "ωB97M-V in C-PCM": 213.4}, "range_over_the_methods_kJ_per_mol": 35.4, "that_range_as_percent_of_ωB97M-V's_barrier": 17, "by_ωB97M-V_it_runs": "from the separate reactants to saddle 1", "its_parts_by_ωB97M-V_kJ_per_mol": {"energy_in_a_vacuum": 132.7, "the_continuum": 22.7, "zero_point_energy": -0.9, "thermal_enthalpy": -5.0, "minus_T_times_entropy": 57.9}, "the_same_rise_by_the_structures'_B3LYP-D4_kJ_per_mol": 218.2}, "rates": [{"celsius": 25, "barrier_by_ωB97M-V_kJ_per_mol": 207.3, "log10_of_the_rate_per_second_in_pure_water": {"ωB97M-V": -23.5, "PBE0-D3(BJ)": -21.6, "r²SCAN-D4": -19.4, "LC-ωPBE-D3(BJ)": -24.4, "CCSD(T)": -25.6, "ωB97M-V in C-PCM": -24.6}}, {"celsius": 80, "barrier_by_ωB97M-V_kJ_per_mol": 218.4, "log10_of_the_rate_per_second_in_pure_water": {"ωB97M-V": -19.4, "PBE0-D3(BJ)": -17.8, "r²SCAN-D4": -15.9, "LC-ωPBE-D3(BJ)": -20.1, "CCSD(T)": -21.2, "ωB97M-V in C-PCM": -20.3}}, {"celsius": 160, "barrier_by_ωB97M-V_kJ_per_mol": 234.8, "log10_of_the_rate_per_second_in_pure_water": {"ωB97M-V": -15.4, "PBE0-D3(BJ)": -14.0, "r²SCAN-D4": -12.5, "LC-ωPBE-D3(BJ)": -15.9, "CCSD(T)": -16.8, "ωB97M-V in C-PCM": -16.1}}], "another_path": {"mechanism": "dissociative: the bond breaks before the new group binds", "points": ["the reactants' complex", {"point": "saddle 2", "what": "Between the two ends of its descents, Si2–C5 breaks and H20 moves from O7 to C5.", "unstable_mode_per_cm": "983i", "that_mode_mostly_changes": ["O7–H20", "C5–H20"], "free_energy_at_25_C_kJ_per_mol": {"ωB97M-V": 207.9, "PBE0-D3(BJ)": 194.7, "r²SCAN-D4": 180.2, "LC-ωPBE-D3(BJ)": 208.2, "CCSD(T)": 220.0, "ωB97M-V in C-PCM": 213.9}, "energy_without_thermal_terms_by_ωB97M-V_kJ_per_mol": 154.1, "centre": "Si2", "centre's_charge": 1.86, "centre's_neighbours": [{"atoms": "Si2–C5", "group": "CH₄, which leaves", "length_ang": 2.032, "bond_order": 0.42, "charge": -0.92}, {"atoms": "Si2–O1", "group": "OH", "length_ang": 1.644, "bond_order": 0.74, "charge": -0.91, "hydrogen_bonds_accepted": 0, "angle_from_the_leaving_atom": 99}, {"atoms": "Si2–O3", "group": "OH", "length_ang": 1.632, "bond_order": 0.77, "charge": -0.93, "hydrogen_bonds_accepted": 0, "angle_from_the_leaving_atom": 108}, {"atoms": "Si2–O4", "group": "O", "length_ang": 1.568, "bond_order": 1.04, "charge": -1.07, "hydrogen_bonds_accepted": 2, "angle_from_the_leaving_atom": 109}], "other_changing_bonds": [{"atoms": "C5–H20", "length_ang": 1.292, "bond_order": 0.51}, {"atoms": "O7–H20", "length_ang": 1.407, "bond_order": 0.27}]}, {"point": "intermediate 1", "what": "an intermediate with the bond broken and nothing in its place", "molecules": "SiH₂O₃ + CH₄ + 5 H₂O", "free_energy_at_25_C_kJ_per_mol": {"ωB97M-V": 125.3, "PBE0-D3(BJ)": 120.6, "r²SCAN-D4": 108.5, "LC-ωPBE-D3(BJ)": 132.6, "CCSD(T)": 131.0, "ωB97M-V in C-PCM": 123.5}, "energy_without_thermal_terms_by_ωB97M-V_kJ_per_mol": 83.1, "centre": "Si2", "centre's_charge": 1.91, "centre's_neighbours": [{"atoms": "Si2–C5", "group": "CH₄, which leaves", "length_ang": 3.186, "bond_order": 0, "charge": -0.68}, {"atoms": "Si2–O1", "group": "OH", "length_ang": 1.591, "bond_order": 0.9, "charge": -0.91, "hydrogen_bonds_accepted": 0, "angle_from_the_leaving_atom": 93}, {"atoms": "Si2–O3", "group": "OH", "length_ang": 1.584, "bond_order": 0.92, "charge": -0.91, "hydrogen_bonds_accepted": 0, "angle_from_the_leaving_atom": 91}, {"atoms": "Si2–O4", "group": "O", "length_ang": 1.541, "bond_order": 1.19, "charge": -1.03, "hydrogen_bonds_accepted": 2, "angle_from_the_leaving_atom": 89}], "imaginary_modes_counted_as_real_per_cm": ["26i"]}, {"point": "held point 1", "what": "No lower saddle was found for this part, in which Si2–O10 forms. In its place this is the structure relaxed with Si2–O10 held apart, from which DFT falls to the bonded side when it's let go.", "force_left_on_that_bond_eV_per_ang": 0.1, "free_energy_at_25_C_kJ_per_mol": {"ωB97M-V": 130.6, "PBE0-D3(BJ)": 130.7, "r²SCAN-D4": 116.6, "LC-ωPBE-D3(BJ)": 140.2, "CCSD(T)": 135.4, "ωB97M-V in C-PCM": 128.6}, "energy_without_thermal_terms_by_ωB97M-V_kJ_per_mol": 88.7, "centre": "Si2", "centre's_charge": 1.9, "centre's_neighbours": [{"atoms": "Si2–C5", "group": "CH₄, which leaves", "length_ang": 3.251, "bond_order": 0, "charge": -0.68}, {"atoms": "Si2–O1", "group": "OH", "length_ang": 1.589, "bond_order": 0.91, "charge": -0.9, "hydrogen_bonds_accepted": 0, "angle_from_the_leaving_atom": 83}, {"atoms": "Si2–O3", "group": "O", "length_ang": 1.542, "bond_order": 1.18, "charge": -1.03, "hydrogen_bonds_accepted": 2, "angle_from_the_leaving_atom": 92}, {"atoms": "Si2–O4", "group": "OH", "length_ang": 1.59, "bond_order": 0.9, "charge": -0.9, "hydrogen_bonds_accepted": 0, "angle_from_the_leaving_atom": 96}, {"atoms": "Si2–O10", "group": "OH₂", "length_ang": 3.367, "bond_order": 0.03, "charge": -0.82, "hydrogen_bonds_accepted": 0, "angle_from_the_leaving_atom": 169}], "other_imaginary_modes_counted_as_real_per_cm": ["21i"]}, "the products' complex"], "barrier_at_25_C_kJ_per_mol": {"ωB97M-V": 207.9, "PBE0-D3(BJ)": 194.7, "r²SCAN-D4": 180.2, "LC-ωPBE-D3(BJ)": 208.2, "CCSD(T)": 220.0, "ωB97M-V in C-PCM": 213.9}}, "net_reaction": {"about": "That bond's reaction with the neutral reagent, between separate molecules in the continuum with no explicit water, each at 1 mol/L but for water, which is pure. Against eight measured equilibria, ωB97M-V's net reactions are 28 kJ/mol (109%) too favourable for the four in which HF replaces a borate's OH, and 6 (47%) off on average for the rest.", "smiles": "C[Si](O)(O)O + O >> C + O[Si](O)(O)O", "free_energy_at_25_C_kJ_per_mol": {"ωB97M-V": -99.2, "PBE0-D3(BJ)": -93.7, "r²SCAN-D4": -103.7, "LC-ωPBE-D3(BJ)": -94.5, "CCSD(T)": -100.1, "ωB97M-V in C-PCM": -107.6}, "energy_without_thermal_terms_by_ωB97M-V_kJ_per_mol": -90.0}, "other_saddles_or_held_points": {"about": "These are the structures' own B3LYP-D4 energies, with no thermal terms, above the reactants' complex. None is on the paths above.", "list": [{"between": ["the reactants' complex", "an adduct"], "is_a_saddle": true, "energy_kJ_per_mol": 103.9, "changing_bonds_ang": ["Si–O 1.85", "O–H 1.23", "O–H 1.19", "O–H 1.06", "O–H 1.45"]}, {"between": ["the products' complex", "an adduct"], "is_a_saddle": true, "energy_kJ_per_mol": 214.9, "changing_bonds_ang": ["Si–C 2.09", "C–H 1.35", "O–H 1.30"]}]}, "starts_in_the_search": 8522, "series": ["Si–CH₃, with OH or F on the centre, in which what changes is the number of F groups on the centre", "Si–CH₃, with OH or OSiH₃ on the centre, in which what changes is the number of OSiH₃ groups on the centre", "Si–CH₃, with OH or CH₃ on the centre, in which what changes is the number of CH₃ groups on the centre", "Si(OH)₃ bound to an organic group, in which what changes is the group that leaves", "Si(OH)₃ bound to a bridging C, in which what changes is the group that leaves", "Si(OH)₃–CH₃ with each etchant"], "structures_ang": {"the separate cluster": ["C -1.303 -0.130 0.599", "Si 0.368 -0.042 -0.171", "O 1.531 -0.867 0.659", "O 0.465 -0.794 -1.636", "O 0.737 1.563 -0.290", "H -1.301 0.343 1.595", "H -1.620 -1.178 0.714", "H -2.048 0.391 -0.025", "H 1.711 -0.606 1.575", "H -0.128 -0.497 -2.342", "H 1.587 1.818 -0.679"], "the reactants' complex": ["O 0.303 0.798 -1.719", "Si -0.683 1.485 -0.590", "O -2.172 0.790 -0.624", "O -0.008 1.282 0.911", "C -0.852 3.285 -0.952", "O -2.294 -1.891 -0.953", "O 2.681 0.706 1.092", "O -0.008 -2.595 0.381", "O 1.987 -1.149 -0.749", "O -0.831 -0.848 2.323", "H 0.904 0.064 -1.445", "H -2.232 -0.192 -0.759", "H -0.339 0.524 1.468", "H 0.111 3.802 -0.808", "H -1.175 3.446 -1.993", "H -1.595 3.751 -0.285", "H 0.233 -3.519 0.544", "H -2.217 -2.135 -1.888", "H -0.520 -1.565 1.719", "H 1.738 1.001 1.102", "H 2.859 0.398 1.994", "H 0.783 -2.170 -0.039", "H 2.711 -1.512 -1.280", "H 2.403 -0.565 -0.061", "H -0.320 -0.961 3.139", "H -1.468 -2.228 -0.529"], "saddle 1": ["O -0.084 -2.607 0.449", "Si -0.584 -1.069 0.820", "O 0.469 0.196 0.600", "O -1.796 -0.944 1.946", "C 0.994 -1.191 2.766", "O -1.539 -0.807 -0.567", "O -1.564 1.393 -1.851", "O -0.388 2.677 0.034", "O 2.067 0.236 -1.606", "O 0.340 1.028 -3.509", "H 0.500 -3.011 1.106", "H 0.911 -0.187 1.542", "H -1.511 -1.060 2.864", "H 0.952 -0.441 3.579", "H 0.484 -2.092 3.156", "H 2.055 -1.477 2.634", "H -2.307 -1.384 -0.689", "H 1.047 0.735 -2.869", "H -1.609 0.485 -1.365", "H -1.172 2.024 -1.143", "H -0.971 3.024 0.727", "H -0.033 1.815 0.384", "H 1.504 0.190 -0.790", "H 2.397 -0.666 -1.737", "H -0.830 1.288 -2.572", "H 0.671 1.846 -3.911"], "the products' complex": ["O 0.519 0.354 -1.706", "Si -0.965 -0.054 -1.150", "O -1.635 -1.102 -2.209", "O -2.009 1.204 -1.115", "C 1.271 -3.197 -1.209", "O 1.645 -0.441 1.639", "O 1.570 1.933 0.310", "O -1.974 0.686 2.327", "O -0.976 2.823 0.868", "O -0.802 -0.693 0.356", "H 1.862 -4.123 -1.253", "H -1.163 -1.922 -2.415", "H -1.775 1.915 -0.472", "H 0.293 -3.406 -0.752", "H 1.802 -2.447 -0.604", "H 1.125 -2.806 -2.226", "H 0.804 -0.668 1.179", "H -1.703 1.557 1.955", "H 2.380 2.465 0.291", "H 1.036 0.949 -1.113", "H -2.944 0.701 2.323", "H -1.088 3.778 0.983", "H -0.008 2.668 0.741", "H 1.760 1.150 0.888", "H -1.329 -0.275 1.093", "H 2.302 -1.052 1.272"], "saddle 2": ["O -0.833 2.584 -1.967", "Si -0.501 1.179 -1.181", "O -1.094 0.066 -2.218", "O 0.943 0.981 -0.604", "C -1.820 1.365 0.353", "O 2.298 -1.259 -0.973", "O -1.234 -1.229 0.658", "O -0.079 -2.361 -1.527", "O 1.566 1.219 1.942", "O 0.562 -1.190 2.636", "H -0.514 3.410 -1.574", "H -0.788 -0.866 -2.110", "H 0.153 -1.126 3.512", "H -2.148 0.984 1.340", "H -2.739 1.602 -0.199", "H -1.278 2.274 0.662", "H 2.910 -1.128 -1.712", "H 1.832 -0.378 -0.853", "H -0.577 -1.262 1.412", "H -1.423 0.136 0.372", "H 0.883 -2.133 -1.405", "H -0.125 -3.246 -1.918", "H 2.531 1.287 1.991", "H 1.351 1.167 0.961", "H -0.849 -1.775 -0.071", "H 0.975 -0.301 2.470"], "intermediate 1": ["O -1.928 1.878 -0.280", "Si -1.446 0.387 -0.006", "O -2.112 -0.610 -1.042", "O -0.523 -0.011 1.162", "C 1.128 0.686 -1.859", "O 1.576 -1.701 1.197", "O 1.116 -3.236 -0.995", "O -1.565 -3.091 -1.155", "O 0.522 1.985 2.690", "O -0.976 3.732 1.247", "H -1.563 2.638 0.298", "H -1.895 -1.618 -1.052", "H -0.377 3.212 1.846", "H 1.912 0.880 -2.606", "H 1.407 1.167 -0.911", "H 0.184 1.108 -2.236", "H 2.366 -1.144 1.123", "H 0.813 -1.067 1.190", "H 1.347 -2.664 -0.216", "H 1.029 -0.399 -1.715", "H -0.573 -3.185 -1.090", "H -1.924 -3.591 -0.405", "H 0.160 1.202 2.202", "H 0.234 1.869 3.608", "H 1.484 -2.772 -1.764", "H -0.396 4.344 0.767"], "held point 1": ["O -0.838 1.567 1.188", "Si 0.194 0.681 0.368", "O -0.104 -0.726 -0.191", "O 1.583 1.438 0.206", "C -1.233 2.095 -2.189", "O 3.543 0.056 -0.792", "O 2.168 -2.203 -0.076", "O -3.247 0.671 1.402", "O -2.691 -1.553 -0.055", "O 2.010 -1.131 2.548", "H 2.376 0.942 -0.198", "H -3.066 -1.535 -0.948", "H -1.888 1.294 -1.817", "H -1.531 2.359 -3.214", "H -0.186 1.751 -2.214", "H -1.318 2.978 -1.540", "H 3.225 -0.860 -0.599", "H 4.355 0.163 -0.273", "H 2.168 -3.101 -0.439", "H 1.270 -1.823 -0.251", "H -3.184 -0.181 0.894", "H -3.481 0.418 2.308", "H -1.797 1.233 1.315", "H -1.735 -1.312 -0.169", "H 2.126 -1.651 1.725", "H 1.282 -1.571 3.011"]}, "run_times": ["search by a learned potential (OrbMol-v2) plus a model of solvation (26 atoms): 731 s on 32 vCPUs (AMD EPYC).", "convergence of saddles, with the descents to their ends, by B3LYP-D4 in C-PCM water, in PySCF, 5 runs (26 atoms): 403 to 1,215 s each on 8 vCPUs (AMD EPYC, Intel Xeon).", "relaxation of the lowest candidates by B3LYP-D4 in C-PCM water, in PySCF, 3 runs (26 atoms): 266 to 320 s each on 8 vCPUs (AMD EPYC, Intel Xeon).", "vibrations by B3LYP-D4 in C-PCM water, in PySCF, 6 runs (26 atoms): 517 to 714 s each on 16 vCPUs (AMD EPYC, Intel Xeon).", "def2-TZVPD single points in PySCF, in four functionals in SMD water, and in ωB97M-V also in C-PCM and a vacuum, 13 runs (3 to 26 atoms): 18 to 842 s each on 4 vCPUs (AMD EPYC, Intel Xeon).", "search by a learned potential (OrbMol-v2) plus a model of solvation, 2 runs (11 to 15 atoms): 84 to 538 s each on 16 vCPUs (AMD EPYC).", "relaxation of the lowest candidates by B3LYP-D4 in C-PCM water, in PySCF, 5 runs (3 to 15 atoms): 17 to 165 s each on 4 vCPUs (AMD EPYC).", "vibrations by B3LYP-D4 in C-PCM water, in PySCF, 5 runs (3 to 15 atoms): 7 to 242 s each on 4 vCPUs (AMD EPYC).", "search by a learned potential (OrbMol-v2) plus a model of solvation, 3 runs (3 to 9 atoms): 10 to 208 s each on 4 vCPUs (AMD EPYC)."]}